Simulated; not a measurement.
{"formula": "NiVSe3", "space_group": "Ama2", "property": "altermagnetism and spin splitting", "method": {"name": "r²SCAN+rVV10", "program": "The DFT code and BoltzTraP2 26.3.1", "known_error": "Its classing of a given order agreed with a second analysis for all 137 antiferromagnets in our tests, and r²SCAN overstated the largest splitting by 40% in the one metal that we set against photoemission (Yang et al., arXiv:2405.12575)."}, "notes": ["The remaining notes are on the crystal's structure and ground state.", "Without a U, r²SCAN+rVV10 can turn an insulating sulfide or selenide with moments into a metal, as r²SCAN did GaV₄S₈ in our tests, though most such metals had no gap in HSE06 either.", "r²SCAN+rVV10 can give a metal moments that are too large, or that the real one lacks, and can choose the wrong order."], "caution": "Some of these results are doubtful; see the notes after them.", "values": {"is_altermagnet": true, "largest_spin_moment_within_a_sphere_μB": 0.88, "wave_type": "d", "mean_splitting_in_the_top_1_eV_of_filled_states_eV": 0.024, "mean_splitting_in_the_bottom_1_eV_of_empty_states_eV": 0.027, "largest_splitting_in_those_filled_states_eV": 0.222, "largest_spin_polarisation_of_a_current_percent": 10, "is_clearly_below_other_sorts_of_order": false, "best_other_order_less_best_altermagnet_meV_per_magnetic_atom": 0.5}, "structure": {"cell": {"a": 3.427, "b": 21.044, "c": 5.819}, "sites": [["Ni", "4b", 0.25, 0.1315, 0], ["V", "4b", 0.25, 0.3327, 0.152], ["Se", "4b", 0.25, 0.1231, 0.3912], ["Se", "4b", 0.25, 0.2321, 0.8556], ["Se", "4b", 0.25, 0.4294, 0.3738]], "relaxed_in": "r²SCAN+rVV10", "starting_structure": "a calculated one from the Alexandria database"}, "ground_state": {"method": "r²SCAN+rVV10", "program": "dft", "energy_above_hull_meV_per_atom": 154, "magnetic_order": "antiferromagnetic"}, "notes_on_the_results": {"notes": ["Those differ slightly, which adds to the error of any difference between the runs, and can by itself fail a check.", "In the calculated order, spins are parallel out to 3.43 Å, and opposed in all of the V–V pairs at 4.85 Å and in none at 5.82 Å. The real crystal's pattern can be another.", "It is an altermagnet, of d-wave type. No translation or inversion takes one spin's atoms to the other's, but a twofold rotation does. So the two spins' bands are split, with a sign that changes across two surfaces through Γ. Of the orders that were searched, the best that isn't an altermagnet lies within 4 meV per V of it, which is too close to rank. That compares the best order of each sort on the structure and k-points of the search's rougher runs, and so leaves out what each gains by relaxing. An order that alternates from cell to cell is no altermagnet. For each of the 5 distinct ways to double the cell, the one that is most like this order was also run, with no atom moved from this order's own relaxed structure. The lowest of those, which alternates across the (010) planes, lies within 4 meV per V of it, which is too close to rank. The energy that is given for the best other order counts the lowest of the doubled cells too.", "The splittings leave out spin–orbit coupling, and are between each band and the same band of the other spin at its k-point. A mean splitting is over a mesh of 1,009 k-points that is skewed to keep off the planes where symmetry allows no splitting. The largest splitting found in the top 1 eV of the filled states is 0.22 eV, between −0.77 and −0.55 eV from the Fermi level, at a point near k = (0.02, 0.39, 0.33). Bands are paired in order of energy, which understates a splitting where they cross. By BoltzTraP2, at 300 K and with one relaxation time for both spins, a current is polarised by up to 10%, one way roughly along [0 1 3] and the other way roughly along [0 1 −3]. Here k is in the reciprocal axes of the conventional cell."]}, "run_times": {"this_property": ["r²SCAN+rVV10 single point with band energies (10 atoms, 432 k-points, bands at 504 k-points, spin-polarised): 87 s on 16 vCPUs (Intel Xeon).", "BoltzTraP2, band interpolation and Boltzmann transport for one spin (10 atoms, 8 bands, 276 irreducible k-points): 2 s on 16 vCPUs (AMD EPYC).", "r²SCAN+rVV10 single point, 7 runs (spin-polarised): from 30 s (10 atoms, 240 k-points) to 4.1 min (20 atoms, 120 k-points) on 16 vCPUs (Intel Xeon), summing to 13 min.", "r²SCAN+rVV10 single point (20 atoms, 120 k-points, spin-polarised): 6.1 min on 16 vCPUs (Intel Xeon).", "Together these used 5.6 vCPU-hours."]}}